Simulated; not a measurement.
{"material": "amorphous SiO₂/largely crystalline HfO₂ with an oxide layer of 75% Be and 25% Sc", "family": "dipole layers between amorphous silica and largely crystalline hafnia", "design": {"dopant": "Sc", "codopant": "Be", "share": 75}, "added_cations_1e14_per_cm2": {"Be": 5.44, "Sc": 1.81}, "method": "Learned potentials made this structure. NEP89 quenched the two films, and PET-MAD relaxed them, and then, with every mass set to 25 u, melted the middle of the stack at 5000 K, held it at 3200 K for 4.5 ps, cooled it to 1400 K in 9 ps and then to 100 K, and relaxed it. r²SCAN at 500 eV (PAW, Γ point, dipole correction) then relaxed it for up to 12 steps, towards 0.12 eV/Å. Atoms tagged 0 stayed where the potentials put them, and those tagged 2 moved as one body. The undoped stacks' and crystalline oxides' values were calculated beforehand in the DFT code, with the same PAW files. A threshold shift is the vacuum step of a blank, which is the same stack with a layer of HfO₂, less this stack's.", "check_against_measurements": "This method missed its check: for six elements, differences between mean shifts were 0.32 V off, where 0.25 was allowed and predicting no change gives 0.44. That supports a large change's direction, and not its size. The other quantities are unchecked. No measured shift was compared for Be. Measured with Sc alone, in other stacks: −0.05 V for a whole film of its oxide, with fixed charge taken out (Adachi et al., ECS Transactions 11(4), 157, 2007).", "limits": "There is no silicon channel, gate metal or fixed charge, and the layer was put at the interface by hand. The potentials have no explicit long-range electrostatics. PET-MAD's energies favour large dipoles more than r²SCAN's do, so it probably exaggerates differences between layers. The slab's free faces can set its gap. The melt's height is fixed by an assumed volume for each oxide, which the added thickness mostly repeats.", "note": "This is one small glass. Its step scatters from glass to glass by 0.6 to 1.2 V, depending on the layer, so only the mean of many is a prediction. A state's shares are as the DFT code divides it among the atoms, and another division would give other shares.", "zero_of_the_shifts": "The blank only adds HfO₂ to HfO₂, which should shift nothing, yet its vacuum step lies 0.26 ± 0.05 V from that of the stack with no layer, for an unknown cause. So the zero of these shifts is unsure by about that much, and those from the blank were mostly more negative than the measured ones.", "threshold_shift_of_all_cells_V": {"mean": 0.051, "standard_error": 0.065, "cells": 128, "mean_from_the_stack_with_no_layer": 0.316}, "r2SCAN": {"vacuum_step_hafnia_less_silica_eV": -2.274, "slab_gap_eV": 3.742, "highest_filled_state_shares": {"O": 0.94, "Si": 0.03, "Hf": 0.02, "Be": 0.01, "Sc": 0.0}, "lowest_empty_state_shares": {"O": 0.4, "Si": 0.0, "Hf": 0.6, "Be": 0.0, "Sc": 0.0}, "threshold_shift_V": 0.597, "largest_force_left_eV_per_angstrom": 0.042, "dopants": {"Be": {"effective_coordination_number": 3.34, "oxygen_bond_angstrom": 1.604, "share_of_its_oxygens_on_Si": 0.5, "share_of_its_oxygens_on_Hf": 0.62}, "Sc": {"effective_coordination_number": 5.42, "oxygen_bond_angstrom": 2.11, "share_of_its_oxygens_on_Si": 0.0, "share_of_its_oxygens_on_Hf": 0.92}}, "Si_O_Si_bridges": 42, "oxygens_on_one_Si": 12, "O_O_bonds": 0}, "structure_from_the_learned_potentials": {"cell_angstrom": [10.5, 10.5, 28.0], "elements": "O O O O Si O O Si Si Si O O Si O O O O Si Si O O O O O Si Si O Si O O O O O Si Si Si O Si Si Si Si O O O O O O Si O O O O O O O O O O Si Si Si O O Si O O Si O O O Si O O O Hf O O Hf O O O Hf O O Hf O Hf Hf O O O O Hf Hf Hf O O O Hf Hf O O O O O O O Hf Hf Hf Hf O O Hf Hf O O O O Hf O O Hf Hf O Hf O Hf O O O Hf O O O O O O Hf O O O O O O O O Be Be Sc Sc O Be O O Be O Be Be O O", "tags": "01001011111001110110111010011010100000000111001001101010000100000110111021211212122221222112111221122222221111111222111112112112121212122222121111111111111111111", "positions_angstrom": [[6.782, 2.084, 7.562], [7.528, 8.048, 10.732], [2.41, 1.189, 8.36], [6.141, 0.869, 5.322], [0.336, 8.238, 11.763], [6.708, 7.78, 6.591], [5.252, 7.599, 12.003], [9.704, 2.178, 11.334], [10.304, 4.94, 9.896], [6.629, 8.45, 12.021], [2.376, 3.492, 12.302], [4.824, 8.987, 5.443], [7.979, 6.825, 7.009], [4.609, 1.836, 11.878], [4.902, 5.803, 10.177], [10.166, 8.016, 10.313], [10.348, 5.186, 8.244], [2.764, 0.295, 9.69], [8.746, 7.334, 9.921], [9.706, 1.882, 7.965], [2.325, 1.387, 10.796], [8.936, 5.77, 10.294], [1.085, 5.386, 10.768], [5.014, 4.557, 7.759], [5.337, 0.6, 11.09], [10.426, 5.354, 6.629], [1.465, 5.712, 6.177], [8.867, 2.94, 14.016], [2.066, 9.375, 9.427], [2.702, 5.34, 8.455], [0.365, 1.739, 12.393], [10.083, 3.88, 6.072], [10.042, 3.394, 10.332], [9.359, 0.531, 8.799], [7.016, 2.098, 5.949], [4.957, 0.007, 6.051], [5.346, 5.989, 5.501], [6.513, 0.741, 8.419], [1.21, 9.049, 8.083], [5.143, 7.518, 6.11], [9.977, 2.309, 6.418], [3.369, 5.904, 12.38], [8.566, 2.609, 12.431], [1.641, 1.696, 14.47], [9.336, 6.486, 6.133], [7.905, 10.429, 8.438], [4.221, 10.313, 10.211], [2.366, 6.455, 7.328], [0.948, 1.643, 6.083], [7.478, 8.124, 13.368], [6.262, 1.235, 9.93], [7.331, 5.355, 7.198], [1.882, 7.933, 11.979], [8.602, 1.874, 5.609], [3.738, 3.566, 10.005], [1.222, 7.476, 7.873], [6.362, 3.542, 5.549], [3.753, 7.246, 6.974], [2.174, 0.802, 6.763], [4.925, 5.987, 11.832], [5.979, 4.816, 6.479], [10.334, 9.829, 8.358], [5.356, 10.391, 7.648], [4.13, 4.898, 9.076], [1.809, 9.721, 6.735], [5.772, 9.54, 18.758], [3.292, 2.616, 11.25], [3.577, 0.885, 5.943], [9.348, 0.932, 10.362], [5.911, 5.098, 12.709], [8.942, 7.801, 14.014], [8.545, 7.534, 8.329], [7.564, 5.683, 20.851], [4.061, 1.672, 17.026], [2.312, 6.802, 21.148], [0.536, 7.421, 16.975], [5.537, 5.388, 15.387], [9.314, 1.55, 21.149], [7.456, 1.507, 17.053], [7.562, 8.209, 20.659], [7.629, 3.791, 14.549], [4.062, 4.218, 22.248], [4.054, 2.962, 20.665], [5.812, 8.174, 22.611], [2.312, 1.553, 21.149], [0.926, 2.301, 16.792], [5.814, 6.8, 21.143], [4.061, 9.467, 22.246], [2.315, 5.368, 22.678], [4.255, 9.53, 16.712], [9.986, 7.363, 12.866], [0.559, 8.208, 20.662], [7.417, 8.315, 18.646], [2.851, 7.691, 13.707], [4.04, 2.974, 18.572], [5.815, 5.366, 22.671], [0.56, 2.959, 20.666], [8.859, 9.644, 18.148], [8.728, 0.022, 16.245], [5.813, 1.551, 21.148], [9.313, 2.923, 22.619], [2.31, 8.175, 22.617], [5.812, 0.115, 22.674], [2.313, 0.117, 22.675], [4.062, 0.436, 20.855], [7.562, 2.959, 20.663], [8.034, 4.638, 17.552], [9.243, 6.175, 16.994], [7.51, 2.958, 18.484], [0.694, 3.19, 18.504], [4.019, 8.299, 18.483], [4.141, 6.751, 17.105], [9.02, 6.619, 15.093], [0.562, 9.464, 22.246], [7.563, 9.463, 22.244], [9.313, 0.113, 22.676], [0.306, 4.914, 17.493], [2.343, 7.037, 18.957], [5.769, 7.0, 19.061], [0.45, 0.082, 13.867], [9.289, 7.173, 18.945], [7.563, 0.434, 20.857], [2.09, 6.042, 17.173], [5.66, 0.456, 17.347], [9.312, 8.172, 22.614], [0.365, 8.787, 18.38], [2.646, 4.306, 18.122], [7.564, 4.217, 22.244], [5.808, 1.701, 19.051], [9.311, 5.366, 22.673], [7.427, 7.195, 17.042], [0.563, 4.215, 22.25], [2.242, 1.811, 18.998], [5.811, 2.926, 22.616], [2.268, 9.559, 18.441], [0.563, 0.432, 20.856], [0.564, 5.681, 20.857], [2.311, 2.926, 22.621], [9.314, 6.8, 21.144], [4.054, 8.211, 20.661], [9.388, 2.29, 18.949], [4.061, 5.685, 20.856], [0.299, 10.262, 16.82], [9.212, 1.415, 14.801], [6.159, 10.029, 12.0], [2.646, 6.281, 15.18], [9.382, 9.258, 14.723], [4.382, 6.479, 15.464], [2.169, 5.052, 11.766], [6.068, 5.7, 17.286], [2.186, 0.586, 17.048], [5.669, 4.086, 18.362], [6.384, 4.734, 14.158], [0.061, 9.769, 12.172], [10.417, 3.534, 14.308], [1.272, 2.691, 13.215], [1.895, 9.3, 14.374], [0.694, 2.59, 15.311], [5.284, 8.959, 15.607], [4.644, 7.912, 14.687], [6.692, 9.761, 15.985]]}, "structure_after_r2SCAN": {"cell_angstrom": [10.5, 10.5, 28.0], "elements": "O O O O Si O O Si Si Si O O Si O O O O Si Si O O O O O Si Si O Si O O O O O Si Si Si O Si Si Si Si O O O O O O Si O O O O O O O O O O Si Si Si O O Si O O Si O O O Si O O O Hf O O Hf O O O Hf O O Hf O Hf Hf O O O O Hf Hf Hf O O O Hf Hf O O O O O O O Hf Hf Hf Hf O O Hf Hf O O O O Hf O O Hf Hf O Hf O Hf O O O Hf O O O O O O Hf O O O O O O O O Be Be Sc Sc O Be O O Be O Be Be O O", "tags": "01001011111001110110111010011010100000000111001001101010000100000110111021211212122221222112111221122222221111111222111112112112121212122222121111111111111111111", "positions_angstrom": [[6.782, 2.084, 7.562], [7.378, 8.046, 10.679], [2.41, 1.189, 8.36], [6.141, 0.869, 5.322], [0.278, 8.41, 11.677], [6.708, 7.78, 6.591], [5.05, 7.793, 11.914], [9.661, 2.267, 11.264], [10.274, 5.0, 9.877], [6.511, 8.563, 11.948], [2.342, 3.598, 12.265], [4.824, 8.987, 5.443], [7.979, 6.825, 7.009], [4.562, 1.91, 11.897], [4.905, 5.896, 10.087], [10.036, 8.138, 10.281], [10.348, 5.186, 8.244], [2.725, 0.327, 9.703], [8.665, 7.368, 9.922], [9.706, 1.882, 7.965], [2.282, 1.445, 10.793], [8.903, 5.815, 10.307], [1.033, 5.469, 10.75], [5.014, 4.557, 7.759], [5.293, 0.701, 11.074], [10.426, 5.354, 6.629], [1.465, 5.712, 6.177], [8.828, 3.416, 13.76], [2.058, 9.395, 9.429], [2.702, 5.34, 8.455], [0.304, 1.89, 12.366], [10.083, 3.88, 6.072], [10.052, 3.439, 10.25], [9.359, 0.531, 8.799], [7.016, 2.098, 5.949], [4.957, 0.007, 6.051], [5.346, 5.989, 5.501], [6.513, 0.741, 8.419], [1.21, 9.049, 8.083], [5.143, 7.518, 6.11], [9.977, 2.309, 6.418], [3.335, 6.003, 12.248], [8.484, 2.815, 12.28], [1.507, 1.971, 14.494], [9.336, 6.486, 6.133], [7.905, 10.429, 8.438], [4.174, 10.362, 10.259], [2.366, 6.455, 7.328], [0.948, 1.643, 6.083], [7.341, 8.256, 13.29], [6.215, 1.293, 9.903], [7.331, 5.355, 7.198], [1.811, 8.014, 11.801], [8.602, 1.874, 5.609], [3.757, 3.602, 10.026], [1.222, 7.476, 7.873], [6.362, 3.542, 5.549], [3.753, 7.246, 6.974], [2.174, 0.802, 6.763], [4.868, 6.132, 11.709], [5.979, 4.816, 6.479], [10.334, 9.829, 8.358], [5.356, 10.391, 7.648], [4.13, 4.898, 9.076], [1.809, 9.721, 6.735], [5.679, 10.292, 18.469], [3.242, 2.675, 11.254], [3.577, 0.885, 5.943], [9.3, 0.983, 10.353], [5.928, 5.388, 12.607], [8.838, 8.126, 13.889], [8.545, 7.534, 8.329], [7.434, 6.49, 20.589], [3.929, 2.365, 16.725], [2.182, 7.609, 20.885], [0.444, 8.05, 16.668], [5.53, 5.933, 15.258], [9.184, 2.357, 20.886], [7.367, 2.119, 16.815], [7.432, 9.016, 20.396], [7.647, 4.286, 14.352], [3.932, 5.025, 21.985], [3.924, 3.768, 20.402], [5.683, 8.981, 22.348], [2.182, 2.36, 20.887], [0.65, 2.893, 16.598], [5.684, 7.607, 20.88], [3.932, 10.274, 21.983], [2.185, 6.175, 22.415], [4.225, 10.155, 16.401], [9.897, 7.616, 12.8], [0.429, 9.015, 20.399], [7.334, 9.085, 18.385], [3.039, 8.005, 13.336], [3.922, 3.659, 18.292], [5.686, 6.173, 22.409], [0.43, 3.766, 20.404], [8.861, 10.346, 17.864], [8.59, 0.569, 15.964], [5.684, 2.358, 20.885], [9.183, 3.73, 22.357], [2.18, 8.982, 22.355], [5.682, 0.922, 22.412], [2.184, 0.924, 22.413], [3.932, 1.243, 20.593], [7.432, 3.765, 20.401], [7.922, 5.307, 17.391], [9.16, 6.815, 16.894], [7.385, 3.601, 18.232], [0.578, 3.862, 18.264], [3.915, 9.041, 18.18], [4.061, 7.414, 16.903], [8.928, 6.976, 14.99], [0.432, 10.271, 21.984], [7.433, 10.27, 21.982], [9.184, 0.92, 22.413], [0.227, 5.594, 17.327], [2.175, 7.837, 18.652], [5.682, 7.776, 18.813], [0.508, 0.234, 13.792], [9.194, 7.916, 18.729], [7.433, 1.241, 20.595], [2.021, 6.707, 16.877], [5.536, 1.162, 17.021], [9.182, 8.979, 22.351], [0.372, 9.445, 18.045], [2.56, 4.992, 17.798], [7.434, 5.024, 21.982], [5.661, 2.392, 18.764], [9.182, 6.173, 22.411], [7.36, 7.908, 16.83], [0.433, 5.022, 21.988], [2.141, 2.579, 18.772], [5.682, 3.733, 22.353], [2.193, 10.331, 18.05], [0.433, 1.239, 20.594], [0.435, 6.488, 20.595], [2.182, 3.732, 22.358], [9.185, 7.606, 20.882], [3.924, 9.018, 20.399], [9.254, 2.975, 18.746], [3.932, 6.492, 20.594], [0.259, 10.752, 16.291], [9.244, 2.043, 14.753], [6.133, 10.152, 11.978], [2.704, 6.785, 14.931], [9.221, 9.648, 14.49], [4.384, 7.052, 15.297], [2.126, 5.146, 11.718], [6.009, 6.392, 17.141], [2.029, 1.348, 16.559], [5.564, 4.783, 18.184], [6.387, 5.213, 14.074], [0.118, 9.95, 12.069], [10.427, 3.923, 13.933], [1.146, 2.958, 13.152], [2.074, 9.611, 14.031], [0.264, 2.833, 15.102], [5.259, 9.551, 15.344], [4.718, 8.419, 14.5], [6.622, 10.402, 15.691]]}, "run_times": ["melt and quench of 2 cells with the learned potential PET-MAD, 64 runs (161 atoms): 1,920 to 4,810 s each on 4 vCPUs (AMD EPYC, Intel Xeon).", "r²SCAN relaxation, 128 runs (161 atoms): 111 to 1,269 s each on 16 vCPUs (AMD EPYC, Intel Xeon).", "HSE06 single point, 4 runs (161 atoms): 605 to 812 s each on 16 vCPUs (AMD EPYC, Intel Xeon)."]}